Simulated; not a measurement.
{"formula": "RaAgBr3", "space_group": "C2/m", "property": "spin–orbit splittings at the band edges", "method": {"name": "r²SCAN with spin–orbit coupling", "program": "dft", "known_error": "In our tests on 11 semiconductors with no atom heavier than tellurium, r²SCAN's split-off energies were typically 5% under the measured ones (in Carrier and Wei, arXiv:cond-mat/0403409), while its gaps are usually too narrow, and its spin splittings have had only one test against measurement (Sakano et al., arXiv:1205.3005)."}, "notes": ["The bands, and so the gap, were made self-consistent with spin–orbit coupling, with no atom moved.", "The crystal has an inversion, which with time reversal keeps every level twofold, so no band's spins are split.", "The remaining notes are on the crystal's structure and ground state.", "Nearly all the compounds of Ra from which the hull is built are copies of like elements' compounds, so a missing competing phase is likelier than usual.", "r²SCAN+rVV10 puts Cu's and Ag's filled d levels too high, so such a compound's gap is typically 1 to 2 eV too narrow, and can close."], "caution": "Some of these results are doubtful; see the notes after them.", "values": {"r²SCAN_gap_without_the_coupling_eV": 3.17, "r²SCAN_gap_with_the_coupling_eV": 3.12, "valence_top_at": "Γ", "conduction_bottom_at": "Γ", "valence_spin_splitting_meV": 0, "valence_spin_splitting_coefficient_α_eV_Å": 0, "conduction_spin_splitting_meV": 0, "conduction_spin_splitting_coefficient_α_eV_Å": 0}, "structure": {"cell": {"a": 13.942, "b": 10.005, "c": 4.921, "beta": 91.13}, "sites": [["Ag", "4g", 0, 0.1962, 0], ["Ra", "4i", 0.2636, 0, 0.7681], ["Br", "4i", 0.1044, 0, 0.2618], ["Br", "8j", 0.1414, 0.3058, 0.7304]], "relaxed_in": "r²SCAN+rVV10", "starting_structure": "a guess, made by putting other elements into another crystal's structure, with its cell estimated from like compounds, by learned potentials and a fit to DFT's volumes"}, "ground_state": {"method": "r²SCAN+rVV10", "program": "dft", "energy_above_hull_meV_per_atom": 61, "magnetic_order": "none"}, "notes_on_the_results": {"notes": ["Without the coupling, the valence edge at Γ has three levels within 408 meV. With it, the second pair of levels there lies 260 meV lower than the first, and the third 494 meV lower. The closest fit to one threefold level has a split-off energy of 235 meV. That doesn't count as a value, since levels so far apart may be unrelated, and fit by chance.", "Without the coupling, the conduction edge isn't a threefold level that lies clear of the other bands, so it gets no split-off energy."]}, "run_times": {"this_property": ["r²SCAN single point, 2 runs (10 atoms): 15 s (30 k-points) and 37 s (120 k-points) on 4 vCPUs (Intel Xeon).", "r²SCAN single point with band energies (10 atoms, 30 k-points, bands at 62 k-points): 8 s on 16 vCPUs (Intel Xeon).", "r²SCAN single point with band energies (10 atoms, 30 k-points, bands at 5 k-points): 16 s on 4 vCPUs (Intel Xeon).", "r²SCAN+SOC single point with band energies (10 atoms, 30 k-points, with a search for the band edges over many further k-points): 76 s on 16 vCPUs (AMD EPYC).", "Together these used 27 vCPU-minutes."]}}